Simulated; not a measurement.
{"property": "hyperfine couplings of a paramagnetic defect, as ESR and ENDOR would see them", "host": "monoclinic HfO₂", "formula": "HfO2", "defect": "S on a site of O next to Sn on a site of Hf", "symbol": "S_O–Sn_Hf", "charge": -1, "spin_S": "1/2", "lies_on": "site 2 of O's 2 kinds (3 Hf at a mean 2.08 Å in the crystal)", "method": "Every coupling is calculated by DFT, and not measured, in the plane-wave PAW program VASP 6.6.1 (a patched build), with the tensors as in Szász, Hornos, Marsman and Gali (Phys. Rev. B 88, 075202). Each is under its method's name: the screened hybrid HSE06; DD-PBE0, an unscreened hybrid with a share of 1/ε∞ = 0.22 of exact exchange (with ε∞ from r²SCAN in our DFT code); the meta-GGA r²SCAN; or the GGA PBEsol. With less exact exchange a trapped carrier tends to spread further. The cell has 144 sites, on r²SCAN's lattice from our DFT code, with the Γ point alone, a cutoff of 400 eV and the PAW files Hf_sv, O, S_GW and Sn_d_GW. The starting structure and the spin came from an earlier search over sites, shapes and spins, in r²SCAN and HSE06 in our DFT code. HSE06 relaxed it at that spin, aiming at forces under 0.05 eV/Å. Each method was then made self-consistent at that one structure and spin, from HSE06's orbitals. The contact term includes VASP's perturbative term for the core's polarisation at O, which VASP finds with a GGA's potential in every method. It leaves out the frozen core's polarisation at Hf, S and Sn. No quadrupole coupling is given for Hf, as the field gradient there depends too much on the PAW file or on spin–orbit coupling. The calculation is scalar-relativistic, with no spin–orbit coupling, and so has no g shift and no orbital term. It has no vibrations either. Nuclear spins, moments and abundances are from EasySpin's table, after Stone (IAEA INDC(NDS)-0658 and 0650).", "lab_check": "For nuclei other than transition-metal guests' own, the method passed its check against 73 measured couplings of 45 centres: HSE06's median error in a coupling's size was 7%, with 65 within 30%. DD-PBE0's was 7%, r²SCAN's 10% and PBEsol's 19%. HSE06's median error in 16 measured quadrupole couplings' sizes was 8%, and 58 of 71 centres had the point group of their source's model. Signs weren't checked, and many of the measured values were read from abstracts or from others' tables. Another 8 measured centres have no finished calculation.", "known_error": "In tests in HSE06 on a few centres, the largest coupling of the atom with the most spin changed by up to 7% in a cell twice as large (5 centres, in SiC, AlN, Si₃N₄ and HfO₂), by up to 3% with a higher cutoff and finer grids (9 centres), and by under 1% when relaxed further (10). In the first two of those tests, weaker couplings changed by up to 11% and 6%. All of those were at the Γ point. For five more centres in smaller cells of InGaZnO₄, In₂O₃ and ZnO, three of them at a mean-value point, the higher cutoff and finer grids changed none by over 4%. In narrower gaps the spin reaches further, and the errors are larger: for Se⁺ in Si, in PBEsol, 512 sites on a mesh changed the nearest Si's coupling by about 20%, and a weaker one by over a factor of two. Each PAW file was tested on a few small radicals or free ions, against all-electron X2C in PySCF in the same functional, with the coupling's operator by our own code. Each isotope below has VASP's error in a for the worst test with s-like spin, and for the worst with pure p or d spin, whose a comes from polarisation alone, where there was such a test. Those errors are percentages of the all-electron HSE06 value, and a positive one lies on the side away from zero. With p or d spin, much of r²SCAN's and PBEsol's difference from HSE06 in a is this error in the core's treatment, so b and the atoms' spins compare the functionals more fairly. The field gradients weren't tested in that way. Quadrupole couplings of B, Zn, Ga, Ge and In may be somewhat off. Searching 61 defects again, with three times the random moves, found a lower state at 7 of their 183 stable charges (4%).", "definitions": "Couplings are for H = S·A·I, with the state's whole spin S, and include the sign of the isotope's magnetic moment. The isotropic part a is the contact term. The axial part b is half of the dipolar principal value of largest size, so an axial tensor has a + 2b along its axis and a − b across it. At g = 2, 28.0 MHz splits a line by 1 mT. Vzz is the electric field gradient's principal value of largest size, and η is |Vxx − Vyy|/|Vzz|. In the methods other than HSE06, b and Vzz are from the principal values whose axes lie nearest to HSE06's. An atom's spin is the net spin, in electrons, of all the space that is nearer to it than to any other atom, so a vacancy's is shared among its neighbours. The parts by angular momentum are those within its PAW sphere, which misses much of a diffuse orbital and can take in some of a neighbour's. Places are in Å from the defect's middle. They and the axes are in the Cartesian frame of the primitive cell below. A small v is a vacancy.", "notes": ["In the search this charge was never the lowest, at any Fermi level in the gap, so it would be seen only out of equilibrium, as after light or irradiation.", "A list of an atom's neighbours stops at twelve, so more can lie within its range of lengths."], "structure_in_HSE06": {"in_words": "One S lies 0.70 Å from a 3-fold site of O, with 1 Sn at 2.38 Å, 3 Hf at 2.39 to 3.06 Å and 8 O at 2.69 to 3.08 Å. One Sn lies 0.35 Å from a 7-fold site of Hf, with 5 O at 2.04 to 2.46 Å and 1 S at 2.38 Å. Those two atoms are 2.38 Å apart.", "atoms_as_element_x_y_z_spin": ["S 0.43 -1.09 -0.18 0.15", "Sn -0.43 1.09 0.18 0.36", "O 1.42 1.92 0.39 0.04", "O -1.61 2.47 1.30 0.07", "O -1.16 2.36 -1.46 0.10", "O 0.22 0.36 2.22 0.02", "Hf 2.67 -1.90 -0.39 0.04", "O -2.16 -0.38 1.13 0.04", "Hf -0.03 -1.42 -2.64 0.00", "O 1.47 -3.54 0.23 0.03", "O -1.68 -0.38 -1.81 0.02", "O -1.11 -3.03 -1.45 0.00", "O 1.79 -2.43 -2.30 0.01", "O -1.48 -2.90 1.22 0.00"]}, "spin_on_all_atoms_by_element": {"HSE06": {"Hf": 0.1, "O": 0.39, "S": 0.15, "Sn": 0.35}, "DD-PBE0": {"Hf": 0.11, "O": 0.39, "S": 0.15, "Sn": 0.35}, "r²SCAN": {"Hf": 0.12, "O": 0.39, "S": 0.15, "Sn": 0.34}, "PBEsol": {"Hf": 0.14, "O": 0.41, "S": 0.15, "Sn": 0.3}}, "isotopes": {"¹¹⁹Sn": {"I": "1/2", "γ/2π_MHz/T": -15.966, "natural_abundance_percent": 8.59, "tests_on_radicals": {"with s-like spin": {"all_electron_a_in_HSE06_MHz": -4108, "VASP's_error_percent": {"HSE06": -2, "r²SCAN": -3, "PBEsol": 4}}, "with pure p spin": {"all_electron_a_in_HSE06_MHz": -1134, "VASP's_error_percent": {"HSE06": -9, "r²SCAN": -22, "PBEsol": 8}}, "VASP's_error_in_b_in_HSE06_percent": 0}}, "³³S": {"I": "3/2", "γ/2π_MHz/T": 3.272, "Q_barn": -0.0678, "natural_abundance_percent": 0.76, "tests_on_radicals": {"with s-like spin": {"all_electron_a_in_HSE06_MHz": 230, "VASP's_error_percent": {"HSE06": 1, "r²SCAN": -3, "PBEsol": 3}}, "with pure p spin": {"all_electron_a_in_HSE06_MHz": 34.3, "VASP's_error_percent": {"HSE06": -1, "r²SCAN": -18, "PBEsol": 18}}, "VASP's_error_in_b_in_HSE06_percent": 0}}, "¹⁷O": {"I": "5/2", "γ/2π_MHz/T": -5.774, "Q_barn": -0.0256, "natural_abundance_percent": 0.038, "tests_on_radicals": {"with s-like spin": {"all_electron_a_in_HSE06_MHz": -275, "VASP's_error_percent": {"HSE06": 3, "r²SCAN": 15, "PBEsol": 6}}, "with pure p spin": {"all_electron_a_in_HSE06_MHz": -58.8, "VASP's_error_percent": {"HSE06": 5, "r²SCAN": 69, "PBEsol": 19}}, "VASP's_error_in_b_in_HSE06_percent": 2}}, "¹⁷⁷Hf": {"I": "7/2", "γ/2π_MHz/T": 1.728, "Q_barn": 3.37, "natural_abundance_percent": 18.6, "tests_on_radicals": {"with pure d spin": "none", "with s-like spin": {"all_electron_a_in_HSE06_MHz": 511, "VASP's_error_percent": {"HSE06": 10, "r²SCAN": 10, "PBEsol": 12}}, "VASP's_error_in_b_in_HSE06_percent": -7}}}, "about_the_shells": "No symmetry was imposed on the runs. The approximate point group has those of the crystal's operations that keep the nearby atoms within 0.07 Å (0.2 Å in a flexible network, if its bonds match), and the main spins and their couplings within 15%, in HSE06 or on a mesh if one was run. Spins and tensors are averaged over it, since the supercell and its k-point often have less symmetry than the defect. Where they split like nuclei by more than that, the group found is too low. A shell is the nuclei of one element that lie about as far from the defect's middle and whose principal values match within about 5% of the largest, by symmetry or by chance. Its values are their mean, and its place, neighbours and axis are those of one of them. Only the defect's own atoms, those with the most spin and the most strongly coupled are given, and none that lies nearly as close to the defect's image in the next cell. The values are for one frozen structure, whose spin can be gathered on fewer atoms than ESR finds. A real centre that hops or tunnels between like distortions shows their average, and one on another of the host's sites may differ.", "approximate_point_group": "C1", "shells": [{"nucleus": "¹¹⁹Sn", "count": 1, "role": "the defect's own and the one with the most spin in HSE06", "place_Å": "-0.43 1.09 0.18", "neighbours": "4 O at 2.04 to 2.27 Å and 1 S at 2.38 Å", "spin_on_each_atom": {"HSE06": 0.355, "DD-PBE0": 0.35, "r²SCAN": 0.338, "PBEsol": 0.303}, "spin_in_its_sphere_in_HSE06": {"s": 0.444, "p": 0.033, "d": 0.001, "f": 0.004}, "isotropic_a_MHz": {"HSE06": -21663, "DD-PBE0": -21474, "r²SCAN": -22283, "PBEsol": -18982}, "axial_b_MHz": {"HSE06": -70.5, "DD-PBE0": -68.4, "r²SCAN": -66.8, "PBEsol": -50.2}, "principal_values_in_HSE06_MHz": [-21804, -21609, -21575], "axis_of_b_in_HSE06": "0.86 0.19 0.47"}, {"nucleus": "³³S", "count": 1, "role": "the defect's own", "place_Å": "0.43 -1.09 -0.18", "from_the_nearest_atom_with_the_most_spin_Å": 2.38, "neighbours": "1 Sn at 2.38 Å, 3 Hf at 2.39 to 3.06 Å and 1 O at 2.69 Å", "spin_on_each_atom": {"HSE06": 0.151, "DD-PBE0": 0.151, "r²SCAN": 0.149, "PBEsol": 0.147}, "spin_in_its_sphere_in_HSE06": {"s": 0.01, "p": 0.091, "d": 0.007}, "isotropic_a_MHz": {"HSE06": 44.1, "DD-PBE0": 42.8, "r²SCAN": 44.5, "PBEsol": 34.2}, "axial_b_MHz": {"HSE06": 15.3, "DD-PBE0": 15.3, "r²SCAN": 14.6, "PBEsol": 14.6}, "principal_values_in_HSE06_MHz": [74.7, 29.0, 28.7], "axis_of_b_in_HSE06": "-0.20 0.98 0.05", "quadrupole_coupling_eQVzz/h_MHz": {"HSE06": -8.25, "DD-PBE0": -8.31, "r²SCAN": -8.44, "PBEsol": -9.01}, "η_in_HSE06": 0.89}, {"nucleus": "¹⁷O", "count": 1, "place_Å": "-1.16 2.36 -1.46", "from_the_nearest_atom_with_the_most_spin_Å": 2.2, "neighbours": "3 Hf at 2.14 to 2.22 Å, 1 Sn at 2.20 Å and 1 O at 2.46 Å", "spin_on_each_atom": {"HSE06": 0.099, "DD-PBE0": 0.098, "r²SCAN": 0.095, "PBEsol": 0.091}, "spin_in_its_sphere_in_HSE06": {"s": 0.014, "p": 0.063}, "isotropic_a_MHz": {"HSE06": -127, "DD-PBE0": -125, "r²SCAN": -122, "PBEsol": -106}, "core's_part_of_a_in_HSE06_MHz": 8.87, "axial_b_MHz": {"HSE06": -12.9, "DD-PBE0": -12.9, "r²SCAN": -12.4, "PBEsol": -11.4}, "principal_values_in_HSE06_MHz": [-152, -114, -113], "axis_of_b_in_HSE06": "0.29 -0.64 0.71", "quadrupole_coupling_eQVzz/h_MHz": {"HSE06": -1.08, "DD-PBE0": -1.08, "r²SCAN": -1.12, "PBEsol": -1.25}, "η_in_HSE06": 0.37}, {"nucleus": "¹⁷O", "count": 1, "place_Å": "-1.61 2.47 1.30", "from_the_nearest_atom_with_the_most_spin_Å": 2.13, "neighbours": "3 Hf at 2.09 to 2.24 Å and 1 Sn at 2.13 Å", "spin_on_each_atom": {"HSE06": 0.07, "DD-PBE0": 0.07, "r²SCAN": 0.066, "PBEsol": 0.068}, "spin_in_its_sphere_in_HSE06": {"s": 0.009, "p": 0.043}, "isotropic_a_MHz": {"HSE06": -86.7, "DD-PBE0": -86.0, "r²SCAN": -83.1, "PBEsol": -76.5}, "core's_part_of_a_in_HSE06_MHz": 6.06, "axial_b_MHz": {"HSE06": -8.99, "DD-PBE0": -9.01, "r²SCAN": -8.44, "PBEsol": -8.15}, "principal_values_in_HSE06_MHz": [-105, -77.9, -77.6], "axis_of_b_in_HSE06": "-0.45 0.71 0.54", "quadrupole_coupling_eQVzz/h_MHz": {"HSE06": -1.99, "DD-PBE0": -1.99, "r²SCAN": -2.06, "PBEsol": -2.07}, "η_in_HSE06": 0.24}, {"nucleus": "¹⁷O", "count": 1, "place_Å": "1.42 1.92 0.39", "from_the_nearest_atom_with_the_most_spin_Å": 2.04, "neighbours": "2 Hf at 2.01 to 2.09 Å and 1 Sn at 2.04 Å", "spin_on_each_atom": {"HSE06": 0.041, "DD-PBE0": 0.041, "r²SCAN": 0.039, "PBEsol": 0.042}, "spin_in_its_sphere_in_HSE06": {"s": 0.005, "p": 0.029}, "isotropic_a_MHz": {"HSE06": -42.3, "DD-PBE0": -42.3, "r²SCAN": -40.9, "PBEsol": -39.1}, "core's_part_of_a_in_HSE06_MHz": 4.44, "axial_b_MHz": {"HSE06": -6.31, "DD-PBE0": -6.37, "r²SCAN": -5.95, "PBEsol": -5.93}, "principal_values_in_HSE06_MHz": [-54.9, -36.0, -35.9], "axis_of_b_in_HSE06": "0.95 0.18 0.25", "quadrupole_coupling_eQVzz/h_MHz": {"HSE06": -2.05, "DD-PBE0": -2.02, "r²SCAN": -1.93, "PBEsol": -1.96}, "η_in_HSE06": 0.63}, {"nucleus": "¹⁷O", "count": 1, "place_Å": "-2.16 -0.38 1.13", "from_the_nearest_atom_with_the_most_spin_Å": 2.46, "neighbours": "3 Hf at 2.11 to 2.19 Å", "spin_on_each_atom": {"HSE06": 0.044, "DD-PBE0": 0.044, "r²SCAN": 0.042, "PBEsol": 0.04}, "spin_in_its_sphere_in_HSE06": {"s": 0.004, "p": 0.02}, "isotropic_a_MHz": {"HSE06": -34.2, "DD-PBE0": -33.6, "r²SCAN": -34.9, "PBEsol": -27.1}, "core's_part_of_a_in_HSE06_MHz": 2.94, "axial_b_MHz": {"HSE06": -4.45, "DD-PBE0": -4.45, "r²SCAN": -4.26, "PBEsol": -3.89}, "principal_values_in_HSE06_MHz": [-43.1, -29.8, -29.6], "axis_of_b_in_HSE06": "0.40 0.71 -0.59", "quadrupole_coupling_eQVzz/h_MHz": {"HSE06": -0.69, "DD-PBE0": -0.69, "r²SCAN": -0.71, "PBEsol": -0.69}, "η_in_HSE06": 0.69}, {"nucleus": "¹⁷O", "count": 1, "place_Å": "1.47 -3.54 0.23", "from_the_nearest_atom_with_the_most_spin_Å": 5.01, "neighbours": "3 Hf at 2.07 to 2.12 Å", "spin_on_each_atom": {"HSE06": 0.026, "DD-PBE0": 0.026, "r²SCAN": 0.028, "PBEsol": 0.029}, "spin_in_its_sphere_in_HSE06": {"s": 0.001, "p": 0.016}, "isotropic_a_MHz": {"HSE06": -11.4, "DD-PBE0": -11.3, "r²SCAN": -12.7, "PBEsol": -9.73}, "core's_part_of_a_in_HSE06_MHz": 2.7, "axial_b_MHz": {"HSE06": -3.5, "DD-PBE0": -3.54, "r²SCAN": -3.8, "PBEsol": -3.89}, "principal_values_in_HSE06_MHz": [-18.4, -7.98, -7.89], "axis_of_b_in_HSE06": "-0.51 0.86 -0.06", "quadrupole_coupling_eQVzz/h_MHz": {"HSE06": 1.34, "DD-PBE0": 1.29, "r²SCAN": 1.17, "PBEsol": 0.93}, "η_in_HSE06": 0.97}, {"nucleus": "¹⁷⁷Hf", "count": 1, "place_Å": "0.01 3.79 -2.58", "from_the_nearest_atom_with_the_most_spin_Å": 3.88, "neighbours": "7 O at 2.06 to 2.20 Å", "spin_on_each_atom": {"HSE06": 0.009, "DD-PBE0": 0.009, "r²SCAN": 0.01, "PBEsol": 0.011}, "spin_in_its_sphere_in_HSE06": {"p": 0.001, "d": 0.008}, "isotropic_a_MHz": {"HSE06": 11.7, "DD-PBE0": 11.9, "r²SCAN": 10.9, "PBEsol": 12.8}, "axial_b_MHz": {"HSE06": 0.98, "DD-PBE0": 0.99, "r²SCAN": 0.93, "PBEsol": 1.04}, "principal_values_in_HSE06_MHz": [13.7, 11.0, 10.4], "axis_of_b_in_HSE06": "0.84 0.48 -0.24"}], "agreement_between_methods": {"about": "Each is against HSE06. The overlap is 1 − Σ|s − s′|/Σ(|s| + |s′|) over all atoms, and is 1 where their spins are the same. The counts and the mean are over the shells above that have a principal value of 5 MHz or more in HSE06, and the mean is of the changes' sizes, in the principal value whose axis lies nearest to that of HSE06's largest. DD-PBE0 has nearly HSE06's share of exact exchange in this host, so their agreement is little test.", "DD-PBE0": {"overlap_of_the_atoms'_spins": 0.99, "shells_with_the_same_sign_of_a": "8 of 8", "same_strongest_shell": true, "mean_change_in_the_largest_principal_value_percent": 1}, "r²SCAN": {"overlap_of_the_atoms'_spins": 0.97, "shells_with_the_same_sign_of_a": "8 of 8", "same_strongest_shell": true, "mean_change_in_the_largest_principal_value_percent": 4}, "PBEsol": {"overlap_of_the_atoms'_spins": 0.93, "shells_with_the_same_sign_of_a": "8 of 8", "same_strongest_shell": true, "mean_change_in_the_largest_principal_value_percent": 12}}, "host_crystal": {"space_group": "P2_1/c", "primitive_cell_Å": ["5.1136 0.0000 -0.0068", "0.0000 5.1816 0.0000", "-0.8647 0.0000 5.2237"], "supercell_matrix": [[-1, 2, -1], [1, 2, 1], [2, -1, -1]], "nearest_image_Å": 12.4}, "run_times": ["a rough start in PBEsol or PBEsol+U, an HSE06 relaxation, and the couplings in HSE06 and then in the three other methods, in VASP (144 atoms): 6,929 s on 16 vCPUs (AMD EPYC)."]}